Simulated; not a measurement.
{"formula": "CaTiTaIr2", "space_group": "I-4m2", "property": "plasma frequency and Fermi velocity", "method": {"name": "r²SCAN", "program": "The DFT code and BoltzTraP2 26.3.1", "known_error": "In our tests on 28 metals, its plasma frequencies missed the measured ones by 13% in the median and were mostly too high, most of all in the magnets Fe and FeSn, at 1.7 and 2.6 times the measured."}, "notes": ["BoltzTraP2 interpolated the bands from 180 irreducible k-points. The sums over the Fermi surface are at 300 K, without spin–orbit coupling. The plasma frequency is Drude's, unscreened. All electrons are taken to have one mean free path λ, which isn't calculated. Correlations that make electrons heavier are left out."], "values": {"plasma_frequency_eV": 3.5, "rms_fermi_velocity_1e5_m_per_s": 3.9, "resistivity_times_mean_free_path_1e-16_ohm_m2": 16.7, "lowest_plasma_frequency_eV": 3.45, "highest_plasma_frequency_eV": 3.61, "resistivity_times_mean_free_path_along_best_axis_1e-16_ohm_m2": 15.0, "resistivity_times_mean_free_path_along_worst_axis_1e-16_ohm_m2": 17.8}, "structure": {"cell": {"a": 4.343, "c": 10.599}, "sites": [["Ca", "2a", 0, 0, 0], ["Ti", "2c", 0, 0.5, 0.25], ["Ta", "2d", 0, 0.5, 0.75], ["Ir", "4e", 0, 0, 0.3782]], "relaxed_in": "r²SCAN", "starting_structure": "a calculated one from the Open Quantum Materials Database"}, "ground_state": {"method": "r²SCAN", "program": "dft", "energy_above_hull_meV_per_atom": 0, "magnetic_order": "none"}, "notes_on_the_results": {"notes": ["The plasma frequency is 3.45 eV in the ab plane and 3.61 along c, with a root mean square of 3.50. On their own k-mesh, these sums have 0.62 states per eV and atom at the Fermi level.", "The resistivity times λ is 17.8 × 10⁻¹⁶ Ω m² in the ab plane and 15.0 along c, with a harmonic mean of 16.7."]}, "run_times": {"this_property": ["r²SCAN single point with band energies, 3 runs (5 atoms, 512 k-points): from 17 s (bands at 89 k-points) to 31 s (bands at 320 k-points) on 4 vCPUs (AMD EPYC), summing to 68 s.", "BoltzTraP2, band interpolation and Boltzmann transport, 2 runs (5 atoms, 3 bands): 4 s (89 irreducible k-points) and 4 s (180 irreducible k-points) on 4 vCPUs (AMD EPYC).", "Together these used 5.1 vCPU-minutes."]}}